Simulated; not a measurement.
{"formula": "BaCu2GeS4", "space_group": "P3_121", "property": "point defect", "of": {"defect": "Cu on Ge's site"}, "method": {"name": "r²SCAN supercell at one k-point, searched from several starting structures in PBEsol, corrected for its size, and set against HSE06's band edges", "program": "VASP 6.6.1, with our DFT code for the band edges and the permittivity, and pydefect 0.10.1 for the correction"}, "notes": ["Charges from +3 to −3 were calculated, in a supercell of 72 atoms whose images lie 10.8 Å apart. There, at one mean-value k-point, away from Γ, VASP relaxed 22 defect structures with PBEsol, and then, with r²SCAN, the best at each charge that the defect held. A relaxation stops, often at its first step in the second functional, once it is predicted to gain under 4 meV more in the first or 8 meV in the second, and that gain is counted. One that runs out of steps may have up to 50 meV left. The size correction (after Kumagai and Oba) uses a static permittivity of 10.3 to 10.4 by axis.", "The remaining notes are on the crystal's structure and ground state.", "A measured crystal that otherwise matches it is reported with a distortion to a lower symmetry, which the calculated one lacks.", "r²SCAN puts Cu's and Ag's filled d levels too high, so such a compound's gap is typically 0.6 to 1.1 eV too narrow, and can close."], "caution": "Some of these results are doubtful; see the notes after them.", "values": {"host_band_gap_eV": 2.39, "stable_charges": null, "transition_levels": [{"charges": "0/-1", "above_valence_band_eV": null, "below_conduction_band_eV": null}, {"charges": "-1/-2", "above_valence_band_eV": null, "below_conduction_band_eV": null}, {"charges": "-2/-3", "above_valence_band_eV": 2.27, "below_conduction_band_eV": 0.12}], "formation_energy_with_fermi_level_at_valence_band_top_eV": {"0": null, "-1": null, "-2": 3.35, "-3": 5.62}, "formation_energy_with_fermi_level_in_mid_gap_eV": null, "growth_for_these_energies": {"favours_the_defect": "most", "chemical_potentials_from_elements_at_0_K_eV": {"Cu": -0.05, "Ge": -0.79}, "in_equilibrium_with": ["solid Ba₂GeS₄ (structure by analogy)", "solid Cu₃GeS₄ from Alexandria", "solid BaCu₃S₃ from Alexandria"]}, "opposite_growth": {"chemical_potentials_from_elements_at_0_K_eV": {"Cu": -0.05, "Ge": 0.0}, "in_equilibrium_with": ["elemental Ge", "solid Ba₂GeS₄ (structure by analogy)", "solid Cu₃GeS₄ from Alexandria"], "adds_to_formation_energy_eV": 0.79}, "unpaired_electrons": {"0": null, "-1": null, "-2": 1, "-3": 0}}, "structure": {"cell": {"a": 6.229, "c": 15.446}, "sites": [["Ba", "3a", 0.4318, 0, "1/3"], ["Cu", "6c", 0.0684, 0.4218, 0.4221], ["Ge", "3b", 0.2886, 0, "5/6"], ["S", "6c", 0.0461, 0.5306, 0.0528], ["S", "6c", 0.0944, 0.7632, 0.498]], "relaxed_in": "r²SCAN", "starting_structure": "a measured one from the Crystallography Open Database"}, "ground_state": {"method": "r²SCAN", "program": "our DFT code", "energy_above_hull_meV_per_atom": 0, "magnetic_order": "none"}, "notes_on_the_results": {"notes": ["Aligned by the mean electrostatic potential, HSE06's valence-band top lies 0.67 eV below r²SCAN's, and its conduction-band bottom 0.24 eV above r²SCAN's, whose gap is 1.48 eV with the supercell's settings. Unless it is said below, a deep level stays put while those edges move, so its depth changes by that edge's shift.", "It isn't clear whether one of its orbitals shifts with a band edge from r²SCAN to HSE06, which leaves its donor level unsettled.", "At a charge of −3, it has 4 S at 2.30 Å, where Ge had 4 S at 2.24 Å. At a charge of −2, with one unpaired electron and 35% of the atoms' spin on one Cu, it has 4 S at 2.27 to 2.30 Å, where Ge had 4 S at 2.24 Å. At a charge of −1, it has 4 S at 2.26 Å, where Ge had 4 S at 2.24 Å. At a charge of 0, with one unpaired electron and 37% of the atoms' spin on one Cu and one S, it has 4 S at 2.24 to 2.29 Å, where Ge had 4 S at 2.24 Å. At a charge of +1, with two unpaired electrons and 36% of the atoms' spin on two Cu and two S, it has 4 S at 2.26 Å, where Ge had 4 S at 2.24 Å.", "The following capture's numbers are only for information, and aren't settled, since the energy of one of its two charges isn't. At a charge of 0 the defect can capture an electron from the conduction-band bottom, which frees 1.43 eV. The atoms then move, by 1.6 amu^½ Å in mass-weighted distance, and give 0.12 eV to phonons, so the emission peaks at 1.31 eV. Of that relaxation, 0.06 eV is the correction for the cell's size, mostly for the ions' polarisation beyond it. The motion and its forces are only those within the cell. They relax too little within the cell for the phonons' energy to be told from noise, but by a classical estimate the band is 0.18 eV wide at half its height at 300 K. As it came, that energy is 23 meV, for a Huang–Rhys factor of 4.9, which is only for information. The two states' parabolas cross 3.7 eV up, which is the classical barrier to capture without light. Any error in HSE06's gap passes into these energies. This isn't the light of a transition within Cu's own d or f shells, which wasn't calculated. With so little relaxation the barrier can't be told from noise either. In our tests in GaN, this method's emission peaks were 0.15 to 0.9 eV too low.", "Where Cu has a partly filled d or f shell, its levels are less sure, since r²SCAN misplaces such a shell. The spin isn't settled, since with three unpaired electrons the charge of 0 lies only about 0.09 eV higher than with one; and with two unpaired electrons the charge of −1 lies only about 0.02 eV higher than with none. That near the conduction-band bottom, and at so high a charge, (−2/−3) may not lie in the gap at all, given the error of the correction for the cell's size.", "This method gives each carrier all of its band edge's move from r²SCAN to HSE06, or none of it, though a carrier may really take a part. Carriers that several atoms near the defect share are given none, which may leave the calculated state too low at a charge of +3, +2, +1, 0 and −1. Carriers in a wide orbital are given all of it, which raises the calculated state by 1.3 eV at a charge of +3 and 0.7 eV at +2, and may be too much. So the energy at a charge of +3, +2, +1, 0 or −1 turns on that, and isn't settled. That leaves the list of stable charges, the formation energy in mid-gap and the levels (+1/0), (0/−1) and (−1/−2) unsettled.", "The energy at a charge of +1 turns on whether one of its orbitals shifts with a band edge from r²SCAN to HSE06, so neither that nor its levels are settled. Whether a charge more positive than 0 is stable isn't known, since that turns on an energy that this method can't give.", "With the Fermi level less than 0.71 eV below the conduction-band bottom its energy is below zero, so it would form until it had pushed the Fermi level back.", "The level (−2/−3) lies inside r²SCAN's own conduction band, and would leave the gap if it moved with that edge to HSE06's. Each charge's spin was chosen at a k-point that splits degenerate levels, and in PBEsol unless another came close there, so a higher one may be the true one. Only the nearest neighbours are listed, so longer bonds may be left out.", "With two or more holes, this defect may have a lower structure than the search found, since the atoms around it can then bond or move in more ways than were tried. So the values that this is likeliest to change aren't given, and the others are for the structures that were found.", "The remaining notes are on the crystal's structure and ground state.", "The crystal's relaxation began in space group P3_1 with 24 atoms in the primitive cell, and ended within 0.03 Å of the higher symmetry of space group P3_121."], "on_the_method": {"known_error": "This sort of defect wasn't checked systematically, but donors' levels deeper than 0.1 eV were 0.4 eV from measured ones on average, and anion vacancies' 0.6 eV; formation energies were 0.5 eV off for Schottky and Frenkel pairs, nearly all in halides, and a like calculation of neutral oxygen vacancies was 0.8 eV off."}}, "run_times": {"this_property": ["Our DFT code, r²SCAN single point (24 atoms, 36 k-points): 27 s on 4 vCPUs (Intel Xeon Platinum 8259CL).", "Our DFT code, HSE06 single point with band energies (24 atoms, 36 k-points, bands at 1 k-point): 4.3 min on 16 vCPUs (AMD EPYC).", "Our DFT code, r²SCAN single point with band energies (24 atoms, 50 k-points, bands at 4 k-points): 38 s on 4 vCPUs (Intel Xeon Platinum 8488C).", "Our DFT code, r²SCAN DFPT Γ-point phonons, permittivity and Born charges with their ground state (24 atoms, 50 k-points, further k-points of its own for the field's response): 4.0 min on 16 vCPUs (AMD EPYC).", "pydefect, finite-size charge corrections, 34 runs: 2 to 7 s each on 4 vCPUs, summing to 81 s.", "Its runs, timed or not, include those on the perfect crystal, and any on an element, but not those behind its hull of competing phases."]}}